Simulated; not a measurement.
{"series": "Interstitial O at the dislocations of AlSb", "what_changes": "the dislocation", "about": "These values are gathered from the members' own records, and the series may have further members that aren't given here. A pair of members is compared in the methods that have both. The methods disagree on it if two put it in opposite orders, each by more than any stated margin, and it's otherwise too close to tell if one is within that margin. Signs are counted likewise. A percentage is null where the mean size is within the margin. Agreement between methods doesn't show that they're right.", "quantities": [{"quantity": "the binding energy at the best place found, with the Fermi level at mid-gap unless a note says otherwise, in eV (positive for attraction)", "methods_and_checks": ["Plane-wave PAW DFT, on periodic arrays of dislocations 1 to 4 nm apart. r²SCAN relaxed the structures, and the other methods are single points. This kind of calculation missed its small check against measurements. In Si, r²SCAN binds neutral O 44% and neutral B 90% more strongly than measured, and neutral Au 53% more weakly, though measurements average over sites. A weaker check of sites, mostly against images of nitride alloys, passed with 9 of 10: in eight cases in GaN, AlN and diamond (four from one experiment) r²SCAN puts the solute on the observed side of the core, as its size alone would, and in GaN it picks the dislocation that gathers more Al, but not the one that gathers more Mg. Binding energies in other hosts, and the charge levels, are unchecked."], "members": [{"member": "30° Shockley partial (Al core)", "note": "Its charge is 0 at the core and −2 in the perfect crystal.", "r²SCAN": 1.91, "HSE06": 2.01, "dielectric-dependent r²SCAN hybrid": 2.04}, {"member": "30° Shockley partial (Sb core)", "note": "Its charge is −2 at the core and −2 in the perfect crystal. Its record lists doubts.", "r²SCAN": 1.08, "HSE06": 1.04, "dielectric-dependent r²SCAN hybrid": 1.1}, {"member": "90° Shockley partial (Al core; double period)", "note": "Its charge is 0 at the core and −2 in the perfect crystal.", "r²SCAN": 1.87, "HSE06": 2.01, "dielectric-dependent r²SCAN hybrid": 2.01}, {"member": "90° Shockley partial (Sb core; double period)", "note": "Its charge is −2 at the core and −2 in the perfect crystal. Its Fermi level is 40% of the way up the gap. Its record lists doubts."}]}]}